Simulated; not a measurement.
{"formula": "SrIr2GeSi", "space_group": "P4/nmm", "property": "relaxed structure and formation energy", "method": {"name": "r²SCAN", "program": "our DFT code", "known_error": "On alloys and other crystals with few anions or none in our tests, it missed measured formation enthalpies by 0.05 eV per atom and volumes by 1.5% on average. Its competing phases and elements may have used any of our builds. Put on one zero, their energies agreed within 0.13 meV per atom in nine of ten, but about one magnetic run in fifty ended in another state."}, "notes": ["A learned potential took the relaxation's first steps, and DFT finished it. No distortion of lower symmetry was looked for, except any that an order of spins or orbitals brings, so the crystal may be unstable against one.", "The values with spin–orbit coupling rest on a further run, with no atom moved. All the others leave it out. In our tests on six compounds, our DFT code and VASP differed by 0.01 eV per atom on average in the coupling's effect on the formation energy.", "The hull is built from a list of measured and predicted phases of these elements, in the same method. Most of those were relaxed by a learned potential and then loosely by DFT, which in a few left the potential's cell as it was.", "In our tests the cohesive energies of 22 transition metals missed by 0.4 eV per atom on average, and a compound carries its elements' errors in proportion.", "The states at the Fermi level are averaged over about 0.1 eV.", "A label such as Ir1 counts that element's sites, in the structure's order.", "The formation energy is relative to fcc Sr (ferromagnetic in r²SCAN, unlike the real metal; the moments lower that metal by about 8 meV per Sr atom), fcc Ir, diamond Ge and diamond Si."], "structure": {"origin_choice": 2, "cell": {"a": 4.247, "c": 10.03}, "sites": [["Sr", "2c", 0.25, 0.25, 0.2503], ["Ir", "2a", 0.75, 0.25, 0], ["Ir", "2c", 0.25, 0.25, 0.6334], ["Ge", "2b", 0.75, 0.25, 0.5], ["Si", "2c", 0.25, 0.25, 0.8783]], "relaxed_in": "r²SCAN", "before_relaxation": {"source": "a calculated one from the Open Quantum Materials Database", "space_group": "P4/nmm", "origin_choice": 2, "cell": {"a": 4.274, "c": 10.106}, "sites": [["Sr", "2c", 0.25, 0.25, 0.2497], ["Ir", "2a", 0.75, 0.25, 0], ["Ir", "2c", 0.25, 0.25, 0.6347], ["Ge", "2b", 0.75, 0.25, 0.5], ["Si", "2c", 0.25, 0.25, 0.8782]]}}, "values": {"formation_energy_eV_per_atom": -0.784, "energy_above_hull_meV_per_atom": 64, "cohesive_energy_eV_per_atom": 5.7, "band_gap_eV": 0.0, "states_at_fermi_level_per_eV_per_atom": 0.45, "unenhanced_sommerfeld_coefficient_mJ_per_K2_per_mol_of_atoms": 1.06, "density_g_per_cm3": 10.52, "volume_Å3_per_atom": 18.09, "magnetic_order": "none", "formation_energy_with_spin_orbit_eV_per_atom": -0.768, "band_gap_with_spin_orbit_eV": 0.0, "states_at_fermi_level_with_spin_orbit_per_eV_per_atom": 0.44, "dimensions_of_bonding": 3, "is_polar": false, "nearest_neighbours_Å": {"Ir–Si": 2.45, "Ir–Ge": 2.51, "Sr–Ir": 3.22}, "neighbours": {"Sr": "8 Ir (4 at 3.22 and 4 at 3.29 Å), 4 Si at 3.27 Å and 4 Ge at 3.28 Å [1 more Si at 3.73 Å]", "Ir1": "4 Si at 2.45 Å, 4 Ir at 3.00 Å and 4 Sr at 3.29 Å", "Ir2": "1 Si at 2.46 Å, 4 Ge at 2.51 Å and 4 Sr at 3.22 Å", "Ge": "4 Ir at 2.51 Å, 4 Ge at 3.00 Å and 4 Sr at 3.28 Å [distorted cuboctahedron]", "Si": "5 Ir (4 at 2.45 and 1 at 2.46 Å) and 4 Sr at 3.27 Å [1 more Sr at 3.73 Å]"}, "shortest_distances_of_other_pairs_Å": {"Si–Si": 3.87}, "lowest_mixture_of_other_formulas": [{"formula": "SrIr2Ge2", "space_group": "I4/mmm", "share_of_atoms": 0.5, "formation_energy_eV_per_atom": -0.721, "structure_is_from": "the Materials Project"}, {"formula": "SrIr2Si2", "space_group": "I4/mmm", "share_of_atoms": 0.5, "formation_energy_eV_per_atom": -0.959, "structure_is_by_analogy": true}], "energy_above_that_mixture_meV_per_atom": 56}, "notes_on_the_results": {"notes": ["The crystal lies 64 meV per atom above another structure of this formula, one from OQMD in space group I4mm. That structure has a formation energy of −0.848 eV per atom and 18.4 Å³ per atom, and is listed with 5 atoms in its primitive cell. On its own mesh of k-points, that structure's gap is zero in r²SCAN.", "No lower state came from starting with parallel or opposed spins."]}, "run_times": {"relaxation_and_ground_state": ["The learned potential PET-MAD, first guess at the structure, which DFT may not use (10 atoms): 19 s on 4 vCPUs (Intel Xeon).", "Our DFT code, r²SCAN single point, 8 runs (10 atoms): from 7 s (196 k-points, light settings) to 19 s (196 k-points, spin-polarised, light settings) on 4 vCPUs (AMD EPYC), summing to 95 s.", "Our DFT code, r²SCAN single point, 4 runs (20 atoms, spin-polarised, light settings): from 12 s (98 k-points) to 16 s (108 k-points) on 16 vCPUs, summing to 59 s.", "Our DFT code, r²SCAN relaxation (10 atoms, 200 k-points, 5 steps): 17 s on 4 vCPUs (AMD EPYC).", "Our DFT code, r²SCAN single point with band energies (10 atoms, 256 k-points, bands at 126 k-points): 10 s on 16 vCPUs (AMD EPYC).", "Our DFT code, r²SCAN single point with density of states (10 atoms, 147 k-points, 1,176-point k-mesh for the density of states): 14 s on 4 vCPUs (AMD EPYC).", "Our DFT code, r²SCAN+SOC single point with density of states (10 atoms, 147 k-points, 1,176-point k-mesh for the density of states): 23 s on 16 vCPUs (Intel Xeon).", "Together these used 34 vCPU-minutes."]}}